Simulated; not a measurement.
{"series": "A free film of a compound in the phase wurtzite (P6₃mc) with (11-20) faces, 10 layers of cations thick, at -2% biaxial strain, bare", "what_changes": "the compound", "about": "These values are gathered from the members' own records, and the series may have further members that aren't given here. A pair of members is compared in the methods that have both. The methods disagree on it if two put it in opposite orders, each by more than any stated margin, and it's otherwise too close to tell if one is within that margin. Signs are counted likewise. A percentage is null where the mean size is within the margin. Agreement between methods doesn't show that they're right.", "quantities": [{"quantity": "the mean surface energy of its two faces, in J/m²", "methods_and_checks": ["Single points, in VASP unless another code is named, on r²SCAN+rVV10 structures that the learned potential PET-MAD searched, at 0 K with static nuclei. One-shot HSE06 is HSE06's energy and levels on r²SCAN+rVV10's orbitals, without self-consistency. r²SCAN+rVV10's bare surface energies, as means over Wulff shapes, against 17 measured on oxides, nearly all by calorimetry on powders: 28% off on average (our mark is 25%), and 7 are too large in size; the changes between them are 79% off (mark 50%), and 37 of 49 go the right way. This missed our marks. The measurements disagree too: monoclinic ZrO2 has 3.45 J/m² by its heat of solution (Radha et al., 2009), and 1.93 by that of adsorbing water (Drazin and Castro, 2015). r²SCAN+rVV10's shifts of the outer atoms, against 18 from diffraction on TiO2, Al2O3, MgO and ZnO: 64% off on average (our mark is 40%), and 12 are too large in size; 16 of 18 have the right sign. This missed our marks. A search with twice the effort, from another seed, found a lower form, by over 0.02 J/m², in 0 of 40 bare films that keep their phase. The largest gain was 0.00 J/m², or 0% of their mean surface energy. The records give the forms so found, but a film with no such start may have missed as much."], "members": [{"member": "AlN", "r²SCAN+rVV10": 2.87, "r²SCAN": 2.664, "PBEsol": 2.551, "LDA": 2.704, "one-shot HSE06": 2.574}, {"member": "GaN", "r²SCAN+rVV10": 2.293, "r²SCAN": 2.057, "PBEsol": 1.958, "LDA": 2.157, "one-shot HSE06": 1.975}, {"member": "ZnO", "r²SCAN+rVV10": 1.42, "r²SCAN": 1.231, "PBEsol": 1.11, "LDA": 1.298, "one-shot HSE06": 1.103, "PBEsol in Quantum ESPRESSO": 1.116}], "agreement": {"margin": 0.02, "all methods": {"on_each_member's_sign": {"agree": 3, "disagree": 0}, "on_each_pair's_order": {"agree": 3, "disagree": 0}}, "r²SCAN against r²SCAN+rVV10": {"on_each_member's_sign": {"agree": 3, "disagree": 0}, "on_each_pair's_order": {"agree": 3, "disagree": 0}, "mean_difference": -0.21, "mean_absolute_difference_as_percent_of_the_mean_size": 9.6, "mean_absolute_difference_in_changes_between_members_as_percent_of_their_mean_size": 3.2}, "PBEsol against r²SCAN+rVV10": {"on_each_member's_sign": {"agree": 3, "disagree": 0}, "on_each_pair's_order": {"agree": 3, "disagree": 0}, "mean_difference": -0.321, "mean_absolute_difference_as_percent_of_the_mean_size": 14.6, "mean_absolute_difference_in_changes_between_members_as_percent_of_their_mean_size": 1.7}, "LDA against r²SCAN+rVV10": {"on_each_member's_sign": {"agree": 3, "disagree": 0}, "on_each_pair's_order": {"agree": 3, "disagree": 0}, "mean_difference": -0.141, "mean_absolute_difference_as_percent_of_the_mean_size": 6.4, "mean_absolute_difference_in_changes_between_members_as_percent_of_their_mean_size": 3.0}, "one-shot HSE06 against r²SCAN+rVV10": {"on_each_member's_sign": {"agree": 3, "disagree": 0}, "on_each_pair's_order": {"agree": 3, "disagree": 0}, "mean_difference": -0.31, "mean_absolute_difference_as_percent_of_the_mean_size": 14.1, "mean_absolute_difference_in_changes_between_members_as_percent_of_their_mean_size": 1.5}}}, {"quantity": "the film's energy over the compound's usual crystal, in meV per cation", "methods_and_checks": ["Single points, in VASP unless another code is named, on r²SCAN+rVV10 structures that the learned potential PET-MAD searched, at 0 K with static nuclei. One-shot HSE06 is HSE06's energy and levels on r²SCAN+rVV10's orbitals, without self-consistency. r²SCAN+rVV10's bare surface energies, as means over Wulff shapes, against 17 measured on oxides, nearly all by calorimetry on powders: 28% off on average (our mark is 25%), and 7 are too large in size; the changes between them are 79% off (mark 50%), and 37 of 49 go the right way. This missed our marks. The measurements disagree too: monoclinic ZrO2 has 3.45 J/m² by its heat of solution (Radha et al., 2009), and 1.93 by that of adsorbing water (Drazin and Castro, 2015). r²SCAN+rVV10's shifts of the outer atoms, against 18 from diffraction on TiO2, Al2O3, MgO and ZnO: 64% off on average (our mark is 40%), and 12 are too large in size; 16 of 18 have the right sign. This missed our marks. A search with twice the effort, from another seed, found a lower form, by over 0.02 J/m², in 0 of 40 bare films that keep their phase. The largest gain was 0.00 J/m², or 0% of their mean surface energy. The records give the forms so found, but a film with no such start may have missed as much."], "members": [{"member": "AlN", "r²SCAN+rVV10": 481.4, "r²SCAN": 451.0, "PBEsol": 436.0, "LDA": 447.9, "one-shot HSE06": 434.8}, {"member": "GaN", "r²SCAN+rVV10": 414.6, "r²SCAN": 379.4, "PBEsol": 356.4, "LDA": 373.3, "one-shot HSE06": 360.3}, {"member": "ZnO", "r²SCAN+rVV10": 257.7, "r²SCAN": 228.1, "PBEsol": 205.7, "LDA": 227.6, "one-shot HSE06": 209.4}], "agreement": {"margin": 3.0, "all methods": {"on_each_member's_sign": {"agree": 3, "disagree": 0}, "on_each_pair's_order": {"agree": 3, "disagree": 0}}, "r²SCAN against r²SCAN+rVV10": {"on_each_member's_sign": {"agree": 3, "disagree": 0}, "on_each_pair's_order": {"agree": 3, "disagree": 0}, "mean_difference": -31.7, "mean_absolute_difference_as_percent_of_the_mean_size": 8.3, "mean_absolute_difference_in_changes_between_members_as_percent_of_their_mean_size": 2.5}, "PBEsol against r²SCAN+rVV10": {"on_each_member's_sign": {"agree": 3, "disagree": 0}, "on_each_pair's_order": {"agree": 3, "disagree": 0}, "mean_difference": -51.9, "mean_absolute_difference_as_percent_of_the_mean_size": 13.5, "mean_absolute_difference_in_changes_between_members_as_percent_of_their_mean_size": 5.7}, "LDA against r²SCAN+rVV10": {"on_each_member's_sign": {"agree": 3, "disagree": 0}, "on_each_pair's_order": {"agree": 3, "disagree": 0}, "mean_difference": -35.0, "mean_absolute_difference_as_percent_of_the_mean_size": 9.1, "mean_absolute_difference_in_changes_between_members_as_percent_of_their_mean_size": 5.0}, "one-shot HSE06 against r²SCAN+rVV10": {"on_each_member's_sign": {"agree": 3, "disagree": 0}, "on_each_pair's_order": {"agree": 3, "disagree": 0}, "mean_difference": -49.7, "mean_absolute_difference_as_percent_of_the_mean_size": 12.9, "mean_absolute_difference_in_changes_between_members_as_percent_of_their_mean_size": 3.4}}}, {"quantity": "the film's gap, in eV", "methods_and_checks": ["Single points, in VASP unless another code is named, on r²SCAN+rVV10 structures that the learned potential PET-MAD searched, at 0 K with static nuclei. One-shot HSE06 is HSE06's energy and levels on r²SCAN+rVV10's orbitals, without self-consistency. The crystals' ionisation energies in HSE06, one-shot or self-consistent, against 9 from photoemission on oxides and GaN: 7% off on average (our mark is 10%), and 3 are too large in size; the changes between them are 71% off (mark 50%), and 24 of 27 go the right way. This missed our marks. A search with twice the effort, from another seed, found a lower form, by over 0.02 J/m², in 0 of 40 bare films that keep their phase. The largest gain was 0.00 J/m², or 0% of their mean surface energy. The records give the forms so found, but a film with no such start may have missed as much. One-shot gaps are wider than self-consistent ones by 10% in TiO2, 32% in CeO2, and within 5% of them in our other compounds that had both."], "members": [{"member": "AlN", "r²SCAN+rVV10": 3.7, "one-shot HSE06": 4.42}, {"member": "GaN", "r²SCAN+rVV10": 2.2, "one-shot HSE06": 3.08}, {"member": "ZnO", "r²SCAN+rVV10": 1.44, "one-shot HSE06": 2.8}], "agreement": {"margin": 0.05, "one-shot HSE06 against r²SCAN+rVV10": {"on_each_member's_sign": {"agree": 3, "disagree": 0}, "on_each_pair's_order": {"agree": 3, "disagree": 0}, "mean_difference": 0.987, "mean_absolute_difference_as_percent_of_the_mean_size": 40.3, "mean_absolute_difference_in_changes_between_members_as_percent_of_their_mean_size": 28.3}}}, {"quantity": "the crystal's ionisation energy through the film's faces, as their mean, in eV", "methods_and_checks": ["Single points, in VASP unless another code is named, on r²SCAN+rVV10 structures that the learned potential PET-MAD searched, at 0 K with static nuclei. One-shot HSE06 is HSE06's energy and levels on r²SCAN+rVV10's orbitals, without self-consistency. The crystals' ionisation energies in HSE06, one-shot or self-consistent, against 9 from photoemission on oxides and GaN: 7% off on average (our mark is 10%), and 3 are too large in size; the changes between them are 71% off (mark 50%), and 24 of 27 go the right way. This missed our marks. A search with twice the effort, from another seed, found a lower form, by over 0.02 J/m², in 0 of 40 bare films that keep their phase. The largest gain was 0.00 J/m², or 0% of their mean surface energy. The records give the forms so found, but a film with no such start may have missed as much. One-shot gaps are wider than self-consistent ones by 10% in TiO2, 32% in CeO2, and within 5% of them in our other compounds that had both."], "members": [{"member": "AlN", "r²SCAN+rVV10": 6.06, "one-shot HSE06": 6.63}, {"member": "GaN", "r²SCAN+rVV10": 5.96, "one-shot HSE06": 6.52}, {"member": "ZnO", "r²SCAN+rVV10": 6.17, "one-shot HSE06": 7.23}], "agreement": {"margin": 0.05, "one-shot HSE06 against r²SCAN+rVV10": {"on_each_member's_sign": {"agree": 3, "disagree": 0}, "on_each_pair's_order": {"agree": 3, "disagree": 0}, "mean_difference": 0.73, "mean_absolute_difference_as_percent_of_the_mean_size": 12.0, "mean_absolute_difference_in_changes_between_members_as_percent_of_their_mean_size": 238.1}}}, {"quantity": "the mean surface stress, in N/m", "methods_and_checks": ["Single points, in VASP unless another code is named, on r²SCAN+rVV10 structures that the learned potential PET-MAD searched, at 0 K with static nuclei. One-shot HSE06 is HSE06's energy and levels on r²SCAN+rVV10's orbitals, without self-consistency. It hasn't been checked against measurements. A search with twice the effort, from another seed, found a lower form, by over 0.02 J/m², in 0 of 40 bare films that keep their phase. The largest gain was 0.00 J/m², or 0% of their mean surface energy. The records give the forms so found, but a film with no such start may have missed as much."], "members": [{"member": "AlN", "r²SCAN+rVV10": 0.22}, {"member": "GaN", "r²SCAN+rVV10": 0.06}, {"member": "ZnO", "r²SCAN+rVV10": -0.09}]}, {"quantity": "the polar shift in the film's middle, as a percentage of the crystal's", "methods_and_checks": ["Single points, in VASP unless another code is named, on r²SCAN+rVV10 structures that the learned potential PET-MAD searched, at 0 K with static nuclei. One-shot HSE06 is HSE06's energy and levels on r²SCAN+rVV10's orbitals, without self-consistency. It hasn't been checked against measurements. A search with twice the effort, from another seed, found a lower form, by over 0.02 J/m², in 0 of 40 bare films that keep their phase. The largest gain was 0.00 J/m², or 0% of their mean surface energy. The records give the forms so found, but a film with no such start may have missed as much."], "members": [{"member": "AlN", "r²SCAN+rVV10": 100.0}, {"member": "GaN", "r²SCAN+rVV10": 100.0}, {"member": "ZnO", "r²SCAN+rVV10": 100.0}]}]}